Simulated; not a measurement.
{"formula": "Y2PdPt9", "space_group": "P4/mmm", "property": "plasma frequency and Fermi velocity", "method": {"name": "r²SCAN", "program": "The DFT code and BoltzTraP2 26.3.1", "known_error": "In our tests on 28 metals, its plasma frequencies missed the measured ones by 13% in the median and were mostly too high, most of all in the magnets Fe and FeSn, at 1.7 and 2.6 times the measured."}, "notes": ["BoltzTraP2 interpolated the bands from 4416 irreducible k-points. The sums over the Fermi surface are at 300 K, without spin–orbit coupling. The plasma frequency is Drude's, unscreened. All electrons are taken to have one mean free path λ, which isn't calculated. Correlations that make electrons heavier are left out."], "structure": {"cell": {"a": 4.039, "c": 12.17}, "sites": [["Y", "2g", 0, 0, 0.329], ["Pd", "1a", 0, 0, 0], ["Pt", "1c", 0.5, 0.5, 0], ["Pt", "2e", 0, 0.5, 0.5], ["Pt", "2h", 0.5, 0.5, 0.3295], ["Pt", "4i", 0, 0.5, 0.1585]], "relaxed_in": "r²SCAN", "starting_structure": "a calculated one from the Alexandria database"}, "values": {"plasma_frequency_eV": 3.76, "rms_fermi_velocity_1e5_m_per_s": 2.91, "resistivity_times_mean_free_path_1e-16_ohm_m2": 11.9, "lowest_plasma_frequency_eV": 2.35, "highest_plasma_frequency_eV": 4.3, "resistivity_times_mean_free_path_along_best_axis_1e-16_ohm_m2": 9.66, "resistivity_times_mean_free_path_along_worst_axis_1e-16_ohm_m2": 22.6}, "ground_state": {"method": "r²SCAN", "program": "dft", "energy_above_hull_meV_per_atom": 56, "magnetic_order": "none"}, "notes_on_the_results": {"notes": ["The plasma frequency is 4.30 eV in the ab plane and 2.35 along c, with a root mean square of 3.76. On their own k-mesh, these sums have 1.06 states per eV and atom at the Fermi level.", "The resistivity times λ is 9.66 × 10⁻¹⁶ Ω m² in the ab plane and 22.6 along c, with a harmonic mean of 11.9."]}, "run_times": {"this_property": ["r²SCAN single point with band energies (12 atoms, 256 k-points, bands at 50 k-points): 27 s on 4 vCPUs (Intel Xeon).", "r²SCAN single point with band energies, 17 runs (12 atoms, 256 k-points): from 12 s (bands at 270 k-points) to 63 s (bands at 320 k-points) on 16 vCPUs (Intel Xeon), summing to 9.5 min.", "BoltzTraP2, band interpolation and Boltzmann transport, 5 runs (12 atoms, 10 bands): from 5 s (50 irreducible k-points) to 37 s (1,683 irreducible k-points) on 4 vCPUs (AMD EPYC), summing to 66 s.", "BoltzTraP2, band interpolation and Boltzmann transport (12 atoms, 10 bands, 4,416 irreducible k-points): 91 s on 32 vCPUs (Intel Xeon).", "Together these used 3.5 vCPU-hours."]}}